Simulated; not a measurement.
{"formula": "Ti2Ta6V", "space_group": "C2/m", "property": "electric field gradients and quadrupole couplings", "method": {"name": "r²SCAN", "program": "dft", "known_error": "In our tests on 74 crystals, none a known magnet or with a U, 83 quadrupole couplings lay typically 10% from the measured ones, but small ones can be far off, and in four salts with nearly degenerate d orbitals Fe's Mössbauer splittings were mostly 1.6 to 3 times too large."}, "notes": ["The gradients are for atoms at rest. Vzz is the tensor's principal value of largest size. A coupling is the size of eQVzz/h, for the isotope's tabulated quadrupole moment Q (Stone, IAEA, INDC(NDS)-0833, 2021). A site's number counts its element's sites in the structure's order.", "Spin–orbit coupling is left out, which can move the gradients at and beside Ta. In our tests it moved some heavy elements' by next to nothing, and Bi's in Bi₂Se₃ by over half.", "The gradients are those of the magnetic state, whose order, uneven filling of the orbitals or slight distortion can give a site a gradient or an asymmetry that the structure's symmetry forbids. Where it makes a site's atoms differ, the largest is given. An NQR line leaves out the hyperfine field of that order, which would split it.", "The remaining notes are on the crystal's structure and ground state.", "r²SCAN can give a metal moments that are too large, or that the real one lacks, and can choose the wrong order."], "caution": "Some of these results are doubtful; see the notes after them.", "structure": {"cell": {"a": 13.388, "b": 4.62, "c": 5.454, "beta": 111.14}, "sites": [["Ti", "4i", 0.2174, 0, 0.1046], ["Ta", "4i", 0.111, 0, 0.5475], ["Ta", "4i", 0.333, 0, 0.6705], ["Ta", "4i", 0.4445, 0, 0.2185], ["V", "2a", 0, 0, 0]], "relaxed_in": "r²SCAN", "starting_structure": "a calculated one from the Alexandria database"}, "values": {"sites": {"Ti": {"Vzz_1e21_V_per_m2": -0.66, "asymmetry": 0.53, "isotope": "49Ti", "quadrupole_coupling_size_MHz": 3.94, "highest_NQR_line_MHz": 0.819}, "Ta1": {"Vzz_1e21_V_per_m2": 4.38, "asymmetry": 0.06, "isotope": "181Ta", "quadrupole_coupling_size_MHz": 336, "highest_NQR_line_MHz": 71.9}, "Ta2": {"Vzz_1e21_V_per_m2": -4.43, "asymmetry": 0.34, "isotope": "181Ta", "quadrupole_coupling_size_MHz": 339, "highest_NQR_line_MHz": 71.9}, "Ta3": {"Vzz_1e21_V_per_m2": -4.6, "asymmetry": 0.38, "isotope": "181Ta", "quadrupole_coupling_size_MHz": 353, "highest_NQR_line_MHz": 74.4}, "V": {"Vzz_1e21_V_per_m2": -0.88, "asymmetry": 0.86, "Vzz_axis": "along b", "isotope": "51V", "quadrupole_coupling_size_MHz": 1.11, "highest_NQR_line_MHz": 0.219}}}, "ground_state": {"method": "r²SCAN", "program": "dft", "energy_above_hull_meV_per_atom": 79, "magnetic_order": "antiferromagnetic"}, "notes_on_the_results": {"notes": ["At V, a coarser mesh of k-points changes the gradient by 6%.", "By Löwdin's projections, V's d orbitals hold 3.85 electrons, and dxy + dx²−y² − (dxz + dyz)/2 − dz² is +0.01, with z along the axis of Vzz. These counts move charge from anions to cations, so they compare only between sites with like neighbours, and to about 0.03 electron. A positive imbalance makes Vzz more positive, but uneven p orbitals, which aren't counted, often outweigh it.", "At Ti, Ta1, Ta2 and Ta3, a coarser mesh of k-points may change the gradient by up to a quarter, or by 0.04 × 10²¹ V/m² where it is small.", "Where the asymmetry is near 1, Vzz's sign and axis say little."]}, "run_times": {"this_property": ["r²SCAN single point with electric field gradients, 2 runs (18 atoms, spin-polarised): 66 s (288 k-points) and 2.4 min (675 k-points) on 16 vCPUs (AMD EPYC).", "r²SCAN single point (18 atoms, 288 k-points, spin-polarised): 92 s on 16 vCPUs (AMD EPYC).", "Together these used 81 vCPU-minutes."]}}